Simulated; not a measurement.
{"formula": "NbVO4", "space_group": "Cmm2", "property": "infrared spectrum", "method": {"name": "r²SCAN+U (U = 1 eV on V), from the harmonic vibrations at Γ and the Born charges, with those charges from Berry phases, and with the electronic permittivity in HSE06", "program": "dft", "known_error": "In our tests of r²SCAN on 200 measured infrared and Raman lines of 41 crystals, half of the frequencies were within 1.6% and nine in ten within 7%, soft ones worst, but no intensity was compared with a measurement; none of those tests was on a magnet."}, "notes": ["In our tests HSE06's electronic permittivity was 5% below the measured one in MnO, and 7 to 25% below PBEsol+U's in four oxides.", "By symmetry, the optical modes are 2A2, seen in Raman spectra alone; and 5A1 + 4B1 + 4B2, seen in both Raman and infrared spectra.", "Only a few kinds of bond are examined in naming a mode's motion, so it may also stretch others.", "The magnetic order has less symmetry than the atoms, and the modes are averaged over its domains, so any splitting that it causes is left out.", "The lines are at their harmonic, transverse frequencies. Stability away from Γ wasn't calculated. Intensities are areas, averaged over directions and for a mole of the formula as it's written. A relative one has the largest as 100, and is null where symmetry forbids the line. Brackets give the direction of the field that is absorbed. Only the main shares of the kinetic energy are given.", "The remaining notes are on the crystal's structure and ground state.", "In our tests on oxides, the gap in r²SCAN with a U missed measured ones by 0.5 eV on average, and was about as often too wide as too narrow.", "r²SCAN+U can choose the wrong magnetic order, or give one to a crystal that really has none."], "caution": "Some of these results are doubtful; see the notes after them.", "values": {"infrared_active_lines": 13, "strongest_line_cm-1": 495, "its_intensity_km_per_mol": 2099, "total_intensity_km_per_mol": 9735, "highest_polar_longitudinal_frequency_cm-1": 822, "lines": [{"frequency_cm-1": 126, "symmetry": "A1 (∥ c)", "relative_intensity": 36, "raman_active": true, "kinetic_energy": "Nb 52%, O 25%, V 24%"}, {"frequency_cm-1": 143, "symmetry": "A2", "relative_intensity": null, "raman_active": true, "kinetic_energy": "O 100%"}, {"frequency_cm-1": 260, "symmetry": "B1 (∥ a)", "relative_intensity": 92, "raman_active": true, "kinetic_energy": "O 71%, V 20%"}, {"frequency_cm-1": 284, "symmetry": "B2 (∥ b)", "relative_intensity": 13, "raman_active": true, "kinetic_energy": "O 59%, Nb 37%"}, {"frequency_cm-1": 299, "symmetry": "A1 (∥ c)", "relative_intensity": 99, "raman_active": true, "kinetic_energy": "O 60%, V 40%", "motion": "stretches Nb–O and V–O"}, {"frequency_cm-1": 321, "symmetry": "B2 (∥ b)", "relative_intensity": 47, "raman_active": true, "kinetic_energy": "V 67%, O 29%", "motion": "stretches V–O"}, {"frequency_cm-1": 359, "symmetry": "B1 (∥ a)", "relative_intensity": 0, "raman_active": true, "kinetic_energy": "O 99%", "motion": "stretches V–O"}, {"frequency_cm-1": 373, "symmetry": "B2 (∥ b)", "relative_intensity": 0, "raman_active": true, "kinetic_energy": "O 96%", "motion": "stretches Nb–O"}, {"frequency_cm-1": 381, "symmetry": "B1 (∥ a)", "relative_intensity": 9, "raman_active": true, "kinetic_energy": "V 51%, Nb 45%"}, {"frequency_cm-1": 416, "symmetry": "A2", "relative_intensity": null, "raman_active": true, "kinetic_energy": "O 100%"}, {"frequency_cm-1": 426, "symmetry": "A1 (∥ c)", "relative_intensity": 0, "raman_active": true, "kinetic_energy": "O 88%", "motion": "stretches V–O"}, {"frequency_cm-1": 495, "symmetry": "B1 (∥ a)", "relative_intensity": 100, "raman_active": true, "kinetic_energy": "O 96%", "motion": "stretches Nb–O and V–O"}, {"frequency_cm-1": 598, "symmetry": "B2 (∥ b)", "relative_intensity": 45, "raman_active": true, "kinetic_energy": "O 85%", "motion": "stretches Nb–O"}, {"frequency_cm-1": 605, "symmetry": "A1 (∥ c)", "relative_intensity": 21, "raman_active": true, "kinetic_energy": "O 98%", "motion": "stretches Nb–O and V–O"}, {"frequency_cm-1": 796, "symmetry": "A1 (∥ c)", "relative_intensity": 1, "raman_active": true, "kinetic_energy": "O 100%", "motion": "stretches Nb–O and V–O"}]}, "structure": {"cell": {"a": 6.504, "b": 6.677, "c": 3.077}, "sites": [["Nb", "2a", 0, 0, 0], ["V", "2b", 0, 0.5, 0.4561], ["O", "4d", 0.3003, 0, 0.9463], ["O", "4e", 0, 0.1953, 0.4558]], "relaxed_in": "r²SCAN+U (U = 1 eV on V)", "starting_structure": "a calculated one from the Materials Project"}, "ground_state": {"method": "r²SCAN+U", "program": "dft", "energy_above_hull_meV_per_atom": 34, "magnetic_order": "antiferromagnetic"}, "notes_on_the_results": {"notes": ["The second strongest line, at 299 cm⁻¹, is 99% as strong as the strongest, so a small error could make them change places.", "The Born charges, as means over directions and each element's atoms, are 6.98 for Nb, 4.18 for V and −2.79 for O. A line's dipole needn't follow from the mean Born charges, since their principal values run from 4.77 to 8.27 for Nb and from −4.96 to −1.03 for O.", "The remaining notes are on the crystal's structure and ground state.", "The crystal lies 34 meV per atom above another structure of this formula, one from OQMD in space group C2/m."]}, "run_times": {"this_property": ["r²SCAN+U finite-difference Γ-point phonons with their ground state (12 atoms, 168 k-points, spin-polarised): 17 min on 16 vCPUs (AMD EPYC).", "r²SCAN+U single point with Berry-phase polarisation, 19 runs (12 atoms, 384 k-points, spin-polarised): 41 s to 2.5 min each on 16 vCPUs (AMD EPYC), summing to 34 min.", "HSE06 single point (12 atoms, 60 k-points, spin-polarised): 3.8 min on 16 vCPUs (AMD EPYC).", "HSE06 DFPT permittivity and Born charges with their ground state (12 atoms, 60 k-points, 144-point k-mesh for the field's response in a reduced basis, 384-point k-mesh for the sum of the electric susceptibility, 24-point k-mesh for the exact exchange in that response, spin-polarised): 52 min on 32 vCPUs (AMD EPYC).", "Together these used 42 vCPU-hours."]}}